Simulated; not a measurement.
{"formula": "MgPtZn2", "space_group": "I4/mmm", "property": "electric field gradients and quadrupole couplings", "method": {"name": "r²SCAN", "program": "dft", "known_error": "These runs use's own PAW data, which differ from the ground state's."}, "notes": ["The gradients are for atoms at rest. Vzz is the tensor's principal value of largest size. A coupling is the size of eQVzz/h, for the isotope's tabulated quadrupole moment Q (Stone, IAEA, INDC(NDS)-0833, 2021).", "Spin–orbit coupling is left out, which can move the gradients at and beside Pt. In our tests it moved some heavy elements' by next to nothing, and Bi's in Bi₂Se₃ by over half.", "We haven't compared a gradient at Pt with measurement, so the known error doesn't cover it."], "caution": "Some of these results are doubtful; see the notes after them.", "values": {"sites": {"Mg": {"Vzz_1e21_V_per_m2": 2.1, "asymmetry": 0.0, "isotope": "25Mg", "quadrupole_coupling_size_MHz": 10.1, "highest_NQR_line_MHz": 3.02}, "Pt": {"Vzz_1e21_V_per_m2": -13.9, "asymmetry": 0.0, "Vzz_axis": "along c"}, "Zn": {"Vzz_1e21_V_per_m2": -3.64, "asymmetry": 0.0, "isotope": "67Zn", "quadrupole_coupling_size_MHz": 10.7, "highest_NQR_line_MHz": 3.22}}}, "structure": {"cell": {"a": 3.836, "c": 7.979}, "sites": [["Mg", "2a", 0, 0, 0], ["Pt", "2b", 0, 0, 0.5], ["Zn", "4d", 0, 0.5, 0.25]], "relaxed_in": "r²SCAN", "starting_structure": "a calculated one from the Open Quantum Materials Database"}, "ground_state": {"method": "r²SCAN", "program": "dft", "energy_above_hull_meV_per_atom": 4, "magnetic_order": "none"}, "notes_on_the_results": {"notes": ["By Löwdin's projections in the DFT code, Pt's d orbitals hold 9.41 electrons, and dxy + dx²−y² − (dxz + dyz)/2 − dz² is +0.07, with z along the axis of Vzz. These counts move charge from anions to cations, so they compare only between sites with like neighbours, and to about 0.03 electron. A positive imbalance makes Vzz more positive, but uneven p orbitals, which aren't counted, often outweigh it.", "The gradient at Pt is what is left of large parts that cancel.", "At Mg and Zn, a coarser mesh of k-points may change the gradient by up to a quarter, or by 0.04 × 10²¹ V/m² where it is small.", "The remaining notes are on the crystal's structure and ground state.", "Learned potentials relaxed some other structures of this formula and put them higher, and DFT didn't calculate them, so one may still be lower."]}, "run_times": {"this_property": ["r²SCAN single point with electric field gradients (4 atoms, 18,000 k-points): 31 s on 4 vCPUs (Intel Xeon).", "r²SCAN single point with electric field gradients on a coarser k-mesh as a check (4 atoms, 6,615 k-points): 18 s on 4 vCPUs (AMD EPYC).", "r²SCAN single point (4 atoms, 3,456 k-points): 22 s on 4 vCPUs (AMD EPYC).", "Together these used 4.7 vCPU-minutes."]}}